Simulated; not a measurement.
{"formula": "Cs2HgSn3Se8", "space_group": "P2_12_12_1", "property": "relaxed structure and ground state", "method": {"name": "r²SCAN+D3", "program": "dft", "in_general": "The crystal is relaxed with density functional theory in a plane-wave PAW code, using r²SCAN+D3, with spin. That is r²SCAN, a meta-GGA functional, with the D3(BJ) correction for dispersion forces. DFT starts from a learned potential's guess (PET-MAD or PET-OMat) where that lies near the starting structure, and from the starting structure too where the guess goes far. A few collinear magnetic orders are tried wherever a moment survives, and the relaxation keeps the starting symmetry unless such an order lowers it. All this is at 0 K, for perfectly ordered crystals, without zero-point energy, spin–orbit coupling or a Hubbard U. D3 adds an attraction between pairs of atoms, whose strength goes by their elements and their numbers of neighbours. It is used with Becke–Johnson damping and without its three-body term. D4 has one, but its pair terms differ too, since they depend on charges and have other fitted numbers. In the binding between layers, chains or molecules, that difference outweighed the triples in about half of 38 crystals that we compared. For some elements the pairs' strength can change abruptly with the number of neighbours, which put steps of up to 75 meV per atom in the energies of their measured crystals as we scaled the cells. Such steps turned up with Cr, Mn, Fe, Co, Ni, Ge, Mo, Tc, Ru, Pd, In, Sn, W, Re, Tl and Pb, though seldom with some of them."}, "notes": ["The dispersion term of r²SCAN+D3 can change abruptly with an atom's number of neighbours. As we scaled measured crystals' cells, this put steps of up to 6 meV per atom in the energies of some with Sn. We didn't check this crystal or its elements' references for such a step. One could make its cell and energy wrong."], "values": {"volume_Å3_per_atom": 33.73, "density_g_per_cm3": 5.11, "formation_energy_eV_per_atom": -0.723, "band_gap_eV": 1.46, "least_direct_gap_eV": 1.46, "magnetic_order": "none"}, "structure": {"cell": {"a": 7.984, "b": 12.709, "c": 18.613}, "sites": [["Cs", "4a", 0.2403, 0.1863, 0.1579], ["Cs", "4a", 0.2494, 0.1203, 0.5491], ["Hg", "4a", 0.0165, 0.9976, 0.3467], ["Sn", "4a", 0.0101, 0.4786, 0.6536], ["Sn", "4a", 0.2334, 0.4258, 0.9843], ["Sn", "4a", 0.2387, 0.4434, 0.3234], ["Se", "4a", 0.0057, 0.1159, 0.9493], ["Se", "4a", 0.0128, 0.1062, 0.7379], ["Se", "4a", 0.0255, 0.8751, 0.229], ["Se", "4a", 0.0342, 0.8678, 0.4598], ["Se", "4a", 0.2356, 0.6341, 0.159], ["Se", "4a", 0.235, 0.6235, 0.9541], ["Se", "4a", 0.2382, 0.8596, 0.851], ["Se", "4a", 0.241, 0.6412, 0.3546]], "relaxed_in": "r²SCAN+D3", "starting_structure": "a measured one from the Crystallography Open Database", "before_relaxation": {"space_group": "P2_12_12_1", "cell": {"a": 7.92, "b": 12.666, "c": 18.538}, "sites": [["Cs", "4a", 0.2402, 0.1832, 0.1584], ["Cs", "4a", 0.2488, 0.1242, 0.5498], ["Hg", "4a", 0.0189, 0.9973, 0.3472], ["Sn", "4a", 0.01, 0.4798, 0.6531], ["Sn", "4a", 0.2326, 0.4255, 0.9847], ["Sn", "4a", 0.2382, 0.4464, 0.3223], ["Se", "4a", 0.0059, 0.1164, 0.9496], ["Se", "4a", 0.0127, 0.1059, 0.7381], ["Se", "4a", 0.027, 0.8781, 0.2291], ["Se", "4a", 0.0354, 0.8682, 0.4592], ["Se", "4a", 0.2345, 0.6315, 0.1593], ["Se", "4a", 0.2362, 0.6218, 0.9526], ["Se", "4a", 0.2376, 0.8602, 0.8518], ["Se", "4a", 0.2431, 0.6429, 0.3557]]}}, "measured": ["Measured at an unlisted temperature: a = 7.920 Å, b = 12.666 Å and c = 18.538 Å (Morris et al., Chemistry of Materials, 2013; COD 4001815). The relaxed volume is 1.6% larger. In the measured cell, the relaxed fractional coordinates put every atom within 0.06 Å of its measured place."], "notes_on_the_results": {"notes": ["Relaxed Cs₂HgSn₃Se₈: space group P2_12_12_1, 56 atoms in the primitive cell, 33.73 Å³ per atom, 5.11 g/cm³", "Neighbours: Cs1 has 11 Se at 3.65 to 4.51 Å, 1 Cs at 4.39 Å, 4 Sn at 4.44 to 4.70 Å and 1 Hg at 4.46 Å [1 more Se at 5.15 Å]. Cs2 has 9 Se at 3.70 to 4.12 Å. Hg has 4 Se at 2.66 to 2.69 Å [HgSe₄ tetrahedron, angles 96 to 118°]. Sn1, Sn2 and Sn3 have 4 Se at 2.48 to 2.60 Å [SnSe₄ tetrahedron, angles 96 to 118°]. Se1, Se2 and Se6 have 2 Sn at 2.55 to 2.60 Å (83 to 100° apart) and 3 Cs at 3.71 to 4.46 Å. Se3 has 1 Sn at 2.48 Å, 1 Hg at 2.69 Å (Sn–Se–Hg 95°) and 3 Cs (1 at 3.80, 1 at 3.83 and 1 at 4.51 Å). Se4 has 1 Sn at 2.49 Å, 1 Hg at 2.68 Å (Sn–Se–Hg 96°) and 3 Cs (1 at 3.86, 1 at 4.00 and 1 at 4.16 Å). Se5 has 1 Sn at 2.49 Å, 1 Hg at 2.66 Å (Sn–Se–Hg 104°) and 1 Cs at 3.73 Å. Se7 has 1 Sn at 2.50 Å, 1 Hg at 2.67 Å (Sn–Se–Hg 100°) and 2 Cs at 3.65 and 3.70 Å. Se8 has 2 Sn at 2.57 and 2.58 Å (84° apart) and 2 Cs at 3.89 and 4.19 Å. The shortest Sn–Sn distance is 3.43 Å and Hg–Sn 3.83 Å.", "Formation energy: −0.723 eV per atom, from bcc Cs (space group Im-3m), solid Hg (space group R-3m), grey Sn (space group Fd-3m) and trigonal Se (space group P3_121).", "Magnetism: no moments survive from a start with parallel spins.", "Band gap (r²SCAN+D3): 1.46 eV, direct, at Γ. The valence bands are as high at a point near k = (0, 0.33, 0), to within 0.01 eV. Here k is in the reciprocal axes of the conventional cell."]}, "run_times": {"this_calculation": ["The learned potential PET-MAD, first guess at the structure, which DFT may not use (56 atoms): 12 s on 4 vCPUs (AMD EPYC).", "r²SCAN+D3 single point, 2 runs (56 atoms): 74 s (24 k-points) and 88 s (6 k-points, spin-polarised) on 16 vCPUs (AMD EPYC).", "r²SCAN+D3 relaxation (56 atoms, 6 k-points, 6 steps): 61 s on 16 vCPUs (AMD EPYC).", "r²SCAN+D3 single point with band energies, 2 runs (56 atoms, 6 k-points): 92 s (bands at 22 k-points) and 2.9 min (bands at 28 k-points) on 16 vCPUs (AMD EPYC).", "s-dftd3, D3 dispersion energies at several volumes (56 atoms): 1 s on 4 vCPUs (Intel Xeon).", "Together these used 2.2 vCPU-hours."]}}